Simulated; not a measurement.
{"formula": "AgIn(SeO4)2", "space_group": "C2/m", "property": "Seebeck coefficient against doping and temperature", "of": {"carriers": "electrons"}, "method": {"name": "Boltzmann equation at a constant relaxation time, on r²SCAN's bands with spin–orbit coupling", "program": "The DFT code and BoltzTraP2 26.3.1", "known_error": "In our only tests with gaps over 1 eV in r²SCAN, on three oxides and TiCoSb, whose gaps reach 2.2 eV, it fell short of all 14 measured coefficients, typically by a third."}, "notes": ["BoltzTraP2 interpolated the bands from 186 k-points that symmetry leaves distinct, and misses further points near the edges by about 1 meV.", "Each mass is that of one parabolic band with as many electrons and the same conductivity or Seebeck coefficient.", "The values without an axis are for grains of all orientations side by side. In so low a symmetry the axes are the conductivity's principal ones, which are found anew at each doping and temperature.", "While one sign of carrier conducts, the coefficient depends on how the relaxation time changes with energy, and not on its length. The second set of values has scattering in proportion to the density of states, which in doped crystals missed measurements by more, nearly always falling short, and sometimes had the wrong sign.", "The highest power factor is sought among the dopings of 10¹⁷ to 10²¹ per cm³ that give the coefficient the carriers' own sign, and leave the Fermi level within 0.5 eV of the gap.", "Doping only moves the Fermi level in the static crystal's bands, which is crude at 10²¹ per cm³. Phonon drag and polarons are left out, and whether the crystal can be so doped or so heated isn't calculated.", "The remaining notes are on the crystal's structure and ground state.", "r²SCAN puts Cu's and Ag's filled d levels too high, so such a compound's gap is typically 0.8 to 1.5 eV too narrow, and can close."], "caution": "Some of these results are doubtful; see the notes after them.", "values": {"net_doping_per_cm3": [1e+18, 1e+19, 1e+20, 1e+21], "seebeck_coefficient_microvolt_per_K": {"300 K": [-381, -192, -58, null], "600 K": [-471, -276, -108, null], "900 K": [-524, -328, -148, null]}, "seebeck_coefficient_with_scattering_by_density_of_states_microvolt_per_K": {"300 K": [-331, -150, -36, null], "600 K": [-422, -229, -73, null], "900 K": [-474, -278, -105, null]}, "seebeck_coefficient_by_axis_microvolt_per_K": {"best conducting": {"300 K": [-381, -192, -59, null], "600 K": [-472, -277, -109, null], "900 K": [-526, -330, -150, null]}, "second": {"300 K": [-381, -192, -58, null], "600 K": [-471, -276, -108, null], "900 K": [-524, -328, -148, null]}, "third": {"300 K": [-380, -192, -58, null], "600 K": [-470, -276, -107, null], "900 K": [-523, -327, -146, null]}}, "conductivity_over_relaxation_time_1e18_per_ohm_m_s": {"300 K": [0.067, 0.67, 6.3, null], "600 K": [0.065, 0.65, 6.2, null], "900 K": [0.063, 0.63, 6.1, null]}, "conductivity_over_relaxation_time_by_axis_1e18_per_ohm_m_s": {"best conducting": {"300 K": [0.083, 0.82, 7.8, null], "600 K": [0.08, 0.8, 7.7, null], "900 K": [0.078, 0.78, 7.6, null]}, "second": {"300 K": [0.065, 0.64, 6.1, null], "600 K": [0.063, 0.63, 6.0, null], "900 K": [0.061, 0.61, 5.9, null]}, "third": {"300 K": [0.055, 0.54, 5.1, null], "600 K": [0.053, 0.52, 5.0, null], "900 K": [0.051, 0.51, 4.8, null]}}, "undoped_seebeck_coefficient_microvolt_per_K": {"900 K": -757}, "undoped_seebeck_coefficient_with_scattering_by_density_of_states_microvolt_per_K": {"900 K": -763}, "undoped_seebeck_coefficient_by_axis_microvolt_per_K": {"best conducting": {"900 K": -728}, "second": {"900 K": -768}, "third": {"900 K": -787}}, "undoped_conductivity_over_relaxation_time_1e18_per_ohm_m_s": {"900 K": 0.0022}, "undoped_conductivity_over_relaxation_time_by_axis_1e18_per_ohm_m_s": {"best conducting": {"900 K": 0.0028}, "second": {"900 K": 0.0021}, "third": {"900 K": 0.0018}}, "undoped_carriers_of_each_sign_per_cm3": {"900 K": 3.4e+16}, "fermi_level_above_the_conduction_band_bottom_eV": {"300 K": [-0.05, 0.02, 0.18, null], "600 K": [-0.15, -0.02, 0.17, null], "900 K": [-0.28, -0.09, 0.15, null]}, "conductivity_mass_in_electron_masses": {"300 K": [0.42, 0.42, 0.44, null], "600 K": [0.43, 0.43, 0.45, null], "900 K": [0.44, 0.45, 0.46, null]}, "seebeck_mass_in_electron_masses": {"300 K": [0.42, 0.42, 0.42, null], "600 K": [0.42, 0.42, 0.43, null], "900 K": [0.42, 0.43, 0.43, null]}, "highest_power_factor_over_relaxation_time_1e10_W_per_m_K2_s": {"300 K": 2.7, "600 K": 7.5, "900 K": 13}, "doping_at_that_power_factor_per_cm3": {"300 K": 2e+19, "600 K": 7e+19, "900 K": 1e+20}, "seebeck_coefficient_at_that_power_factor_microvolt_per_K": {"300 K": -130, "600 K": -134, "900 K": -136}, "gap_of_these_bands_eV": 1.45}, "structure": {"cell": {"a": 8.428, "b": 5.609, "c": 7.409, "beta": 89.22}, "sites": [["Ag", "2a", 0, 0, 0], ["In", "2c", 0, 0, 0.5], ["Se", "4i", 0.3625, 0, 0.2715], ["O", "4i", 0.2494, 0, 0.4555], ["O", "4i", 0.273, 0, 0.0809], ["O", "8j", 0.021, 0.2602, 0.715]], "relaxed_in": "r²SCAN", "starting_structure": "a calculated one, made by putting other elements into a structure from the Materials Project or the Crystallography Open Database and relaxing it with the learned potential PET-OMat"}, "ground_state": {"method": "r²SCAN", "program": "dft", "energy_above_hull_meV_per_atom": 1, "magnetic_order": "none"}, "notes_on_the_results": {"notes": ["The bands have a gap of 1.45 eV, against a gap of 1.50 eV without spin–orbit coupling.", "Within 0.3 eV of their bottom, the conduction bands have minima at Γ (one valley).", "The undoped values hang on the gap, and the coefficient above all on the assumption that electrons and holes have the same relaxation time. At 900 K they hold only for a perfect crystal, since a real one's defects can outnumber so few carriers. At 900 K the coefficient can be tens of μV/K off, since the sums count no state over 18 kT from the Fermi level. At 300 and 600 K the gap is too wide for the sums to give them.", "A null Seebeck coefficient at one doping is where the Fermi level would lie over 0.5 eV beyond the gap, which wasn't calculated."]}, "run_times": {"this_property": ["r²SCAN+SOC single point with band energies, 3 runs (12 atoms, 48 k-points): from 12 s (bands at 46 k-points) to 24 s (bands at 108 k-points) on 16 vCPUs (AMD EPYC), summing to 51 s.", "BoltzTraP2, band interpolation and Boltzmann transport (12 atoms, 5 bands, 186 irreducible k-points): 3 s on 4 vCPUs (AMD EPYC).", "BoltzTraP2, band interpolation and search for valleys (12 atoms, 5 bands, 186 irreducible k-points): 4 s on 4 vCPUs (AMD EPYC).", "Together these used 14 vCPU-minutes."]}}